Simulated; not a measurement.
{"formula": "Cs2SrBr3Cl", "space_group": "Immm", "property": "effective masses", "method": {"name": "r²SCAN+rVV10 without spin–orbit coupling or phonons, as the bare bands' conductivity masses, averaged over each edge's carriers at 300 K", "program": "The DFT code and BoltzTraP2 26.3.1", "known_error": "We have no test on bands as narrow as its holes', whose masses depend strongly on the functional, and whose real carriers often hop as small polarons, while in our tests the electrons' masses of 12 semiconductors were 8% off HSE06's."}, "notes": ["A carrier's mass is the harmonic mean over directions.", "The distance to the next band is the least at one k-point, among the states within 0.1 eV of the edge.", "Coordinates of k are in the reciprocal axes of the conventional cell.", "The remaining notes are on the crystal's structure and ground state.", "The gap of a halide in r²SCAN+rVV10 is typically 25 to 35% too narrow, by our tests."], "caution": "Some of these results are doubtful; see the notes after them.", "structure": {"cell": {"a": 5.584, "b": 5.844, "c": 18.123}, "sites": [["Cs", "4i", 0, 0, 0.3601], ["Sr", "2a", 0, 0, 0], ["Br", "2d", 0.5, 0, 0.5], ["Br", "4i", 0, 0, 0.1658], ["Cl", "2b", 0, 0.5, 0.5]], "relaxed_in": "r²SCAN+rVV10", "starting_structure": "a calculated one from the Alexandria database"}, "values": {"electron_mass_mₑ": 0.4, "electron_masses_by_direction_mₑ": {"along b": 0.39, "along a": 0.39, "along c": 0.43}, "electron_density_of_states_mass_mₑ": 0.4, "effective_density_of_conduction_states_at_300_K_per_cm3": 6.3e+18, "conduction_bottom_at": "Γ", "distance_to_the_next_conduction_band_eV": 0.56, "hole_mass_mₑ": 5.5, "hole_masses_by_direction_mₑ": {"along b": 4.4, "along c": 4.6, "along a": 10}, "hole_density_of_states_mass_mₑ": 7.5, "effective_density_of_valence_states_at_300_K_per_cm3": 5.1e+20, "valence_top_at": "zone-boundary point k = (0.5, 0.5, 0)", "distance_to_the_next_valence_band_eV": 0.0}, "ground_state": {"method": "r²SCAN+rVV10", "program": "dft", "energy_above_hull_meV_per_atom": 45, "magnetic_order": "none"}, "notes_on_the_results": {"notes": ["With spin–orbit coupling the valence top is at Γ, so the holes' masses may differ from these."]}, "run_times": {"this_property": ["r²SCAN+rVV10 single point with band energies, 2 runs (7 atoms, 32 k-points): 12 s (bands at 21 k-points) and 23 s (bands at 40 k-points) on 4 vCPUs (Intel Xeon).", "r²SCAN+rVV10 single point with band energies, 4 runs (7 atoms, 32 k-points): from 6 s (bands at 209 k-points) to 12 s (bands at 320 k-points) on 16 vCPUs (Intel Xeon), summing to 37 s.", "BoltzTraP2, band interpolation and Boltzmann transport (7 atoms, 6 bands, 466 irreducible k-points): 12 s on 4 vCPUs (AMD EPYC).", "Together these used 13 vCPU-minutes."]}}